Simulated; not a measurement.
{"formula": "Cs2MnTiTe4", "space_group": "Fddd", "property": "relaxed structure and formation energy", "method": {"name": "r²SCAN+rVV10", "program": "dft"}, "notes": ["A learned potential took the relaxation's first steps, and DFT finished it. No distortion of lower symmetry was looked for, except any that an order of spins or orbitals brings, so the crystal may be unstable against one.", "The values with spin–orbit coupling rest on a further run, with no atom moved and the spins started along c. All the others leave it out.", "The hull is built from a list of measured and predicted phases of these elements, in the same method. Most of those were relaxed by a learned potential and then loosely by DFT, which in a few left the potential's cell as it was.", "In our tests the cohesive energies of 22 transition metals missed by 0.4 eV per atom on average, and a compound carries its elements' errors in proportion.", "The formation energy is relative to bcc Cs, antiferromagnetic δ-Mn (lower in r²SCAN+rVV10 than its usual form), ω-Ti (lower in r²SCAN+rVV10 than its usual form) and trigonal Te.", "Our list of phases has no other structure of this formula, so none was compared.", "Without a U, the gap in r²SCAN+rVV10 of a compound with moments on an open d shell can be several times too narrow.", "r²SCAN+rVV10 can choose the wrong magnetic order, or give one to a crystal that really has none."], "caution": "Some of these results are doubtful; see the notes after them.", "structure": {"origin_choice": 2, "cell": {"a": 6.457, "b": 14.853, "c": 26.817}, "sites": [["Cs", "16g", 0.125, 0.125, 0.3039], ["Mn", "8a", 0.125, 0.125, 0.125], ["Ti", "8b", 0.125, 0.125, 0.625], ["Te", "32h", 0.1147, 0.2748, 0.8192]], "relaxed_in": "r²SCAN+rVV10", "before_relaxation": {"source": "a guess, made by putting other elements into another crystal's structure, and relaxing or resizing it with learned potentials", "space_group": "Fddd", "origin_choice": 2, "cell": {"a": 6.445, "b": 15.566, "c": 27.451}, "sites": [["Cs", "16g", 0.125, 0.125, 0.3039], ["Mn", "8a", 0.125, 0.125, 0.125], ["Ti", "8b", 0.125, 0.125, 0.625], ["Te", "32h", 0.1135, 0.2777, 0.8207]]}}, "values": {"formation_energy_eV_per_atom": -1.025, "energy_above_hull_meV_per_atom": 12, "cohesive_energy_eV_per_atom": 3.52, "band_gap_eV": 0.67, "gap_is_direct": false, "least_direct_gap_eV": 1.07, "density_g_per_cm3": 4.54, "volume_Å3_per_atom": 40.19, "magnetic_order": "ferromagnetic", "kind_of_order_is_decided_in_this_method": false, "net_moment_μB_per_formula_unit": 5.0, "formation_energy_with_spin_orbit_eV_per_atom": -1.019, "band_gap_with_spin_orbit_eV": 0.65, "dimensions_of_bonding": 3, "is_polar": false, "nearest_neighbours_Å": {"Ti–Te": 2.62, "Mn–Te": 2.7, "Cs–Te": 3.89}, "neighbours": {"Cs": "8 Te at 3.89 to 4.07 Å", "Mn": "4 Te at 2.70 Å and 2 Ti at 3.23 Å [MnTe₄ tetrahedron, angles 103 to 113°]", "Ti": "4 Te at 2.62 Å and 2 Mn at 3.23 Å [TiTe₄ tetrahedron]", "Te": "1 Ti at 2.62 Å, 1 Mn at 2.70 Å (Ti–Te–Mn 75°) and 4 Cs at 3.89 to 4.07 Å"}, "lowest_mixture_of_other_formulas": [{"formula": "Cs2TiTe3", "space_group": "Cmcm", "share_of_atoms": 0.5, "formation_energy_eV_per_atom": -1.151, "structure_is_by_analogy": true}, {"formula": "Cs2Mn3Te4", "space_group": "Ibam", "share_of_atoms": 0.375, "formation_energy_eV_per_atom": -0.953, "structure_is_from": "the Materials Project"}, {"formula": "TiTe2", "space_group": "P-3m1", "share_of_atoms": 0.125, "formation_energy_eV_per_atom": -0.83, "structure_is_from": "the Materials Project"}], "energy_above_that_mixture_meV_per_atom": 12}, "notes_on_the_results": {"notes": ["Through its 4 Te, Mn shares edges with 2 Ti. Through its 4 Te, Ti shares edges with 2 Mn. That count leaves out Cs.", "The relaxed crystal is itself among the listed phases, one built by analogy with a form of Cs₂MnTiS₄.", "The magnetic order is undecided, since the lowest states are too close to rank with confidence.", "The gap depends on the order: in r²SCAN+rVV10 and on the same k-points, another state, with opposed spins and no net moment, has a gap that is 0.15 eV wider.", "The band gap runs from the top of the valence bands at a point near k = (0.55, 0, 0) in the majority spin to the bottom of the conduction bands at Γ in the other. The least direct gap within one spin lies at Γ. Here k is in the reciprocal axes of the conventional cell."], "on_the_method": {"known_error": "On compounds with a large volume per atom in our tests, it missed measured formation enthalpies by 0.06 eV per atom and volumes by 1.7% on average. Its competing phases and elements may have used any of our builds. Put on one zero, their energies agreed within 0.13 meV per atom in nine of ten, but about one magnetic run in fifty ended in another state."}}, "run_times": {"relaxation_and_ground_state": ["The learned potential PET-OMat, first guess at the structure, which DFT may not use (16 atoms): 12 s on 4 vCPUs (AMD EPYC).", "r²SCAN+rVV10 single point, 4 runs (16 atoms, spin-polarised): from 28 s (20 k-points, light settings) to 45 s (20 k-points) on 4 vCPUs (Intel Xeon), summing to 2.6 min.", "r²SCAN+rVV10 single point, 4 runs (spin-polarised): from 13 s (32 atoms, 10 k-points, light settings) to 38 s (32 atoms, 12 k-points, light settings) on 16 vCPUs (Intel Xeon), summing to 1.7 min.", "r²SCAN+rVV10 relaxation, 4 runs (spin-polarised): from 23 s (16 atoms, 45 k-points, 7 steps) to 48 s (32 atoms, 40 k-points, 2 steps) on 16 vCPUs, summing to 2.5 min.", "r²SCAN+rVV10 single point with band energies, 3 runs (16 atoms, spin-polarised): from 20 s (20 k-points, bands at 12 k-points) to 87 s (80 k-points, bands at 72 k-points) on 16 vCPUs (Intel Xeon), summing to 2.4 min.", "r²SCAN+rVV10+SOC single point with band energies (16 atoms, 20 k-points, bands at 12 k-points): 76 s on 16 vCPUs (Intel Xeon).", "Together these used 2.3 vCPU-hours."]}}